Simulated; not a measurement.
{"formula": "CaIn2SnCl6", "space_group": "R3", "property": "band gap", "method": {"name": "HSE06, without phonons or spin–orbit coupling, but for the values that name the coupling", "program": "dft", "known_error": "In our tests on 31 oxides and halides of Zn, Cd, Ga, In, Ge, Sn or Sb, HSE06's gap was nearly always narrower than the measured one, by 0.55 eV on average."}, "notes": ["The change that spin–orbit coupling makes to the gap is from HSE06 made self-consistent with it.", "Coordinates of k are in the reciprocal axes of the conventional cell."], "values": {"band_gap_eV": 3.68, "gap_type": "direct", "valence_top_at": "zone-boundary point k = (0, 0, 1.5)", "conduction_bottom_at": "zone-boundary point k = (0, 0, 1.5)", "least_direct_gap_eV": 3.68, "band_gap_with_spin_orbit_eV": 3.64, "least_direct_gap_with_spin_orbit_eV": 3.64}, "structure": {"cell": {"a": 7.736, "c": 17.038}, "sites": [["Ca", "3a", 0, 0, 0], ["In", "3a", 0, 0, 0.2366], ["In", "3a", 0, 0, 0.7373], ["Sn", "3a", 0, 0, 0.4959], ["Cl", "9b", 0.0222, 0.5907, 0.2631], ["Cl", "9b", 0.0521, 0.4234, 0.7716]], "relaxed_in": "r²SCAN+rVV10", "starting_structure": "a calculated one from the Alexandria database"}, "ground_state": {"method": "r²SCAN+rVV10", "program": "dft", "energy_above_hull_meV_per_atom": 73, "band_gap_eV": 3.15, "band_gap_with_spin_orbit_eV": 3.12, "magnetic_order": "none"}, "run_times": {"this_property": ["HSE06 single point with band energies, 2 runs (10 atoms): 20 s (16 k-points, bands at 1 k-point) and 23 s (3×3×3 k-mesh, bands at 3 k-points) on 16 vCPUs (Intel Xeon).", "HSE06+SOC single point with band energies (10 atoms, 16 k-points, bands at 1 k-point): 93 s on 16 vCPUs (Intel Xeon).", "Together these used 36 vCPU-minutes."]}}